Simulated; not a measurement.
{"formula": "C16H14CuIN2S3", "space_group": "P-1", "property": "doping limits", "method": {"name": "r²SCAN+rVV10 supercells of the charged native defects, at one k-point, corrected for their size, and set against HSE06's band edges", "program": "VASP 6.6.1, with our DFT code for the band edges and the permittivity, and pydefect 0.10.1 for the correction", "known_error": "Where two crystals' limits differed by 0.75 eV or more, the one with the lower value had reached the higher measured carrier density in 26 of 26 p-type pairs, mostly against three oxides, and 36 of 47 n-type ones, and in wide gaps the limits can be too hopeful by 0.7 eV or more."}, "notes": ["A limit is the Fermi level at which the first of these native defects costs nothing, and says nothing of whether a dopant dissolves or is shallow. The growth may be as rich in I as the element is at 0 K, and isn't limited by the hot gas.", "The remaining notes are on the crystal's structure and ground state.", "r²SCAN binds monovalent Cu in halides too weakly against divalent Cu and the metal, by 0.3 to 0.5 eV for each Cu atom in our tests against measurement. So it makes the real CuCl, CuBr and CuI unstable, and halides with less Cu too stable.", "r²SCAN+rVV10 puts Cu's and Ag's filled d levels too high, so such a compound's gap is typically 0.6 to 1.1 eV too narrow, and can close."], "values": {"host_band_gap_eV": 2.99, "p_type_limit_above_valence_band_eV": null, "n_type_limit_below_conduction_band_eV": 1.18, "growth_for_these_limits": "the only one that competing phases leave", "are_only_lower_bounds": true}, "structure": {"cell": {"a": 8.14, "b": 10.329, "c": 11.171, "alpha": 74.34, "beta": 73.54, "gamma": 80.7}, "sites": [["N", "2i", 0.1749, 0.2622, 0.142], ["N", "2i", 0.2238, 0.5531, 0.7588], ["H", "2i", -0.0113, 0.1347, 0.1721], ["H", "2i", 0.0637, 0.3458, 0.6554], ["H", "2i", 0.1681, 0.1654, 0.8462], ["H", "2i", 0.1716, 0.6912, 0.5993], ["H", "2i", 0.178, 0.9241, 0.2019], ["H", "2i", 0.2038, 0.1995, 0.389], ["H", "2i", 0.2233, 0.9912, 0.8933], ["H", "2i", 0.2817, 0.344, 0.6453], ["H", "2i", 0.3033, 0.847, 0.7118], ["H", "2i", 0.3045, 0.4079, 0.9031], ["H", "2i", 0.3835, 0.3682, 0.1121], ["H", "2i", 0.3866, 0.5945, 0.2076], ["H", "2i", 0.4069, 0.8285, 0.8727], ["H", "2i", 0.4726, 0.7042, 0.4749], ["Cu", "2i", 0.005, 0.421, 0.1198], ["C", "2i", 0.123, 0.138, 0.1658], ["C", "2i", 0.1928, 0.3227, 0.5972], ["C", "2i", 0.222, 0.1787, 0.5861], ["C", "2i", 0.2227, 0.1373, 0.4794], ["C", "2i", 0.23, 0.0203, 0.1815], ["C", "2i", 0.2522, 0.0676, 0.6889], ["C", "2i", 0.2575, 0.0816, 0.8172], ["C", "2i", 0.2772, 0.9466, 0.6545], ["C", "2i", 0.2736, 0.6304, 0.6397], ["C", "2i", 0.3424, 0.268, 0.1318], ["C", "2i", 0.348, 0.4727, 0.8084], ["C", "2i", 0.405, 0.0272, 0.1689], ["C", "2i", 0.4277, 0.4421, 0.3755], ["C", "2i", 0.4439, 0.6371, 0.5697], ["C", "2i", 0.46, 0.1555, 0.1432], ["C", "2i", 0.4799, 0.5285, 0.2539], ["S", "2i", 0.2073, 0.4465, 0.4464], ["S", "2i", 0.2621, 0.9664, 0.5014], ["S", "2i", 0.4653, 0.1249, 0.8197], ["I", "2i", 0.1339, 0.6532, 0.0545]], "relaxed_in": "r²SCAN+rVV10", "starting_structure": "a measured one from the Crystallography Open Database"}, "ground_state": {"method": "r²SCAN+rVV10", "program": "our DFT code", "energy_above_hull_meV_per_atom": 220, "magnetic_order": "none"}, "notes_on_the_results": {"notes": ["The limits are from vacancies of N, H, Cu, C, S and I; the vacancy of a whole C₁₆N₂H₁₄S₃ group; interstitial N, H, Cu, C, S and I; the antisites N on H, N on Cu, N on C, N on S, N on I, H on N, H on Cu, H on C, H on S, H on I, Cu on N, Cu on H, Cu on C, Cu on S, Cu on I, C on N, C on H, C on Cu, C on S, C on I, S on N, S on H, S on Cu, S on C, S on I, I on N, I on H, I on Cu, I on C and I on S. Of the sites of H and C, only three each were calculated. Net charges are in brackets, with any spin. The elements' usual charges are no guide here, so each is taken with its electrons paired at growing charges of both signs, up to one that is too great for it, and beyond 4 only as far as its ions' full charges lead. Unpaired electrons are tried where one of those states has a level for them. A listed state needn't be the defect's stable one anywhere in the gap, and at a high charge may include carriers that the host traps beside it. A defect that rebuilds its bonds in a way that wasn't calculated may cost less, which would make a limit too hopeful. No group was calculated as an interstitial. The supercell has 148 atoms, and its images lie 11.8 Å apart. There, at one mean-value k-point, away from Γ, VASP relaxed 664 defect structures with PBEsol, and then, with r²SCAN+rVV10, each defect's best at each charge that it held. A relaxation stops, often at its first step in the second functional, once it is predicted to gain under 4 meV more in the first or 8 meV in the second, and that gain is counted. One that runs out of steps may have up to 50 meV left. The size correction (after Kumagai and Oba) uses a static permittivity of 3.7 to 4.3 by axis.", "Aligned by the mean electrostatic potential, HSE06's valence-band top lies 0.76 eV below r²SCAN+rVV10's, and its conduction-band bottom 0.33 eV above r²SCAN+rVV10's, whose gap is 1.89 eV with the supercell's settings. These values leave out spin–orbit coupling, which narrows the ground state's gap by 0.02 eV. HSE06 can make a gap this wide too narrow, and both limits too hopeful. In our tests the limits were up to 0.7 eV too hopeful in main-group oxides and nitrides, and the gaps fell shortest in salts, while those of titanates and a tantalate were about right. The chemical potentials are bounded by the crystal's competing phases, calculated in our DFT code with r²SCAN+rVV10 at 0 K, and by H₂ and N₂ at 1000 K and 1 bar, with free energies from CODATA and the NIST-JANAF tables. Any lower form of its own formula is ignored. These energies put the crystal 220 meV per atom above its competing phases of other formulas, so it is taken as level with them, which narrows the chemical potentials' range or fixes them. No growth is in equilibrium with so unstable a crystal. Its own atoms' chemical potentials are on average 0.22 eV higher than those that are used, and one element's may be many times that, which could shift a limit either way.", "p-type limit: not settled, since a calculation gave no energy for the N vacancy (+), the Cu vacancy (+), the C vacancy (2+), the C vacancy (4+), the I vacancy (3+), the C₁₆N₂H₁₄S₃ vacancy (2+), the C₁₆N₂H₁₄S₃ vacancy (4+), interstitial N (+), interstitial H (3+), interstitial I (+), N on Cu (2+), N on I (2+), N on I (4+), H on Cu (2+), Cu on N (2+), Cu on N (4+), Cu on I (2+), Cu on I (4+), C on H (3+), C on Cu (3+), C on I (+), C on I (3+), S on N (3+), S on Cu (+), S on Cu (3+), S on C (2+), S on I (+), I on N (2+), I on H (2+), I on Cu (2+) and I on C (3+), which might pin first. The structures that did settle put it at 0.34 eV or more, counted from the valence-band top into the gap. With the Fermi level at that value, interstitial H (+) costs nothing. This is with chemical potentials, counted from the elements at 0 K, of −0.74 eV for N, −0.32 eV for H, −0.49 eV for Cu, 0.00 eV for C, −0.09 eV for S and −0.97 eV for I, in equilibrium with elemental C, solid CH₄ from the Materials Project, solid NH₄I from the Materials Project, solid (NH₄)₂S₅ from the Materials Project, solid (NH₄)₂S from OQMD and solid CuS from our own calculations. By these energies the crystal can't form from H₂ and N₂ at 1000 K and 1 bar (−0.71 eV for H and −1.03 eV for N). The limit depends on how stable solid (NH₄)₂S really is, for which only a predicted structure was used.", "In that growth, with the Fermi level at the valence-band top, the formation energies, in the order in which the donors would pin it, are −0.34 eV for interstitial H (+), −0.06 eV for the I vacancy (+), 0.14 eV for S on N (+), 1.12 eV for C on N (+), 1.20 eV for N on C (+), 1.23 eV for interstitial Cu (+), 2.12 eV for Cu on C (+), 2.72 eV for I on S (+), 2.78 eV for H on N (+, spin 1/2), 2.87 eV for C on Cu (+) and 5.21 eV for C on H (+). For I on C (+) there is only a rough estimate from PBEsol, by which it would pin the Fermi level later. Interstitial H (+) has 1 N at 1.03 Å, and one Cu atom has moved 0.9 Å away from it.", "n-type limit: 1.18 eV, counted from the conduction-band bottom into the gap. With the Fermi level there, the Cu vacancy (−) costs nothing. This is in the same growth. The limit depends on how stable solid (NH₄)₂S and solid CuS really are, for which only a predicted structure was used.", "In that growth, with the Fermi level at the conduction-band bottom, the formation energies, in the order in which the acceptors would pin it, are −1.18 eV for the Cu vacancy (−), −0.88 eV for S on H (−), −0.72 eV for S on I (−), −0.63 eV for N on C (−), −0.56 eV for H on Cu (−, spin 1/2), −0.46 eV for H on C (−), −0.35 eV for C on N (−), −0.13 eV for S on Cu (−), −0.21 eV for the C vacancy (2−), −0.05 eV for the N vacancy (−), 0.12 eV for N on S (−), 0.14 eV for interstitial I (−), 0.19 eV for interstitial H (−), 0.34 eV for the H vacancy (−), 0.51 eV for interstitial S (−, spin 1/2), 0.56 eV for Cu on C (−), 0.64 eV for S on N (−), 1.42 eV for interstitial S (2−), 1.50 eV for S on C (2−), 0.77 eV for H on S (−), 1.66 eV for H on N (2−), 1.22 eV for H on N (−, spin 1/2), 4.09 eV for Cu on C (3−), 2.75 eV for C on S (2−), 2.81 eV for N on H (2−), 2.99 eV for Cu on C (2−, spin 1/2), 3.04 eV for C on H (2−, spin 1/2), 3.08 eV for the S vacancy (2−), 3.15 eV for interstitial C (2−), 1.91 eV for Cu on S (−), 1.93 eV for N on H (−, spin 1/2), 2.12 eV for C on S (−, spin 1/2), 2.45 eV for I on S (−), 2.59 eV for interstitial N (−), 5.39 eV for I on N (2−), 3.06 eV for interstitial Cu (−), 3.80 eV for C on H (−), 4.18 eV for I on C (−), 4.56 eV for I on N (−, spin 1/2) and 4.98 eV for C on I (−). Where a defect costs more at a greater charge, by these energies it never takes that charge with the Fermi level in the gap. For a lower form of interstitial S (2−), N on Cu (2−), N on I (2−), Cu on N (2−), a lower form of C on H (−), C on H (3−), C on Cu (−), C on Cu (3−), I on H (2−), I on Cu (2−), a lower form of I on C (−) and I on C (3−) there is only a rough estimate from PBEsol, by which each would pin the Fermi level later. Around the Cu vacancy (−), its 2 nearest N (at first 1.99 Å away) move about 0.3 Å outwards.", "The N vacancy (3+), the H vacancy (+), the Cu vacancy (3+), the S vacancy (2+), the S vacancy (+), interstitial N (3+), interstitial Cu (3+), interstitial Cu (2+), interstitial C (2+), interstitial S (2+), interstitial S (+), interstitial I (3+), N on H (2+), N on Cu (4+), N on Cu (3+), N on C (3+), N on S (+), H on N (2+), H on Cu (4+), H on C (+), H on S (+), H on I (2+), Cu on H (2+), Cu on C (3+), Cu on S (+), C on N (3+), C on S (2+), S on H (+), S on C (4+), S on I (3+), S on I (2+), I on N (4+), I on H (4+), I on Cu (4+), I on S (3+) and I on S (2+) are left out, since each doesn't hold that charge here, and takes electrons from the valence band or from distant atoms. The N vacancy (3−), the N vacancy (2−), the H vacancy (3−), the H vacancy (2−), the Cu vacancy (3−), the Cu vacancy (2−), the C vacancy (4−), the C vacancy (3−), the S vacancy (4−), the S vacancy (3−), the I vacancy (−), the C₁₆N₂H₁₄S₃ vacancy (2−), the C₁₆N₂H₁₄S₃ vacancy (−), interstitial N (3−), interstitial N (2−), interstitial H (3−), interstitial H (2−), interstitial Cu (3−), interstitial Cu (2−), interstitial C (4−), interstitial S (4−), interstitial I (3−), N on H (4−), N on H (3−), N on Cu (4−), N on C (3−), N on C (2−), N on S (3−), N on S (2−), N on I (4−), N on I (3−), H on N (4−), H on N (3−), H on Cu (2−), H on C (3−), H on C (2−), H on S (3−), H on S (2−), H on I (2−), H on I (−), Cu on N (4−), Cu on N (3−), Cu on H (2−), Cu on H (−), Cu on S (3−), Cu on S (2−), Cu on I (2−), Cu on I (−), C on N (3−), C on N (2−), C on S (4−), C on S (3−), C on I (3−), C on I (2−), S on N (3−), S on N (2−), S on H (3−), S on H (2−), S on Cu (3−), S on Cu (2−), S on C (4−), S on C (3−), S on I (3−), S on I (2−), I on N (4−), I on H (4−), I on Cu (4−), I on C (5−), I on S (3−) and I on S (2−) are left out, since each doesn't hold that charge here, and gives electrons to the conduction band or to distant atoms. The N vacancy (2+), interstitial N (2+), interstitial C (+), interstitial I (2+), N on H (+), N on C (2+), H on Cu (3+), H on I (+), Cu on H (+), Cu on C (2+), C on N (2+), C on S (+), C on I (5+), S on C (3+), I on N (3+), I on H (3+), the C vacancy (−), the S vacancy (−), interstitial C (−), interstitial S (3−), interstitial I (2−), N on Cu (3−), S on C (−), I on N (3−) and I on C (4−) are left out, since each gave no energy, so a limit may in truth lie deeper in the gap. Whether a defect holds a charge was tested only in PBEsol or r²SCAN, so a state that is left out might be held with the Fermi level between r²SCAN's band edge and HSE06's. One of the runs for each of the H vacancy (+), the S vacancy (2+), interstitial N (3+), interstitial H (+), interstitial Cu (+), interstitial Cu (3+), interstitial C (2+), interstitial S (2+), interstitial I (3+), N on H (2+), N on Cu (4+), N on C (+), N on C (3+), N on S (+), H on N (2+), H on Cu (4+), H on C (+), H on S (+), H on I (2+), Cu on H (2+), Cu on C (+), Cu on C (3+), Cu on S (+), C on N (+), C on N (3+), C on H (+), C on Cu (+), C on S (2+), S on N (+), S on H (+), S on C (4+), S on I (3+), I on N (4+), I on H (4+), I on Cu (4+), I on C (+), I on S (3+), the N vacancy (3−), the Cu vacancy (3−), the C vacancy (2−), the C vacancy (4−), interstitial C (2−), interstitial C (4−), N on H (2−), N on H (4−), N on Cu (2−), N on Cu (4−), N on C (−), N on C (3−), N on S (3−), N on I (2−), H on N (4−), H on C (−), H on C (3−), H on S (3−), Cu on N (2−), Cu on N (4−), Cu on C (−), Cu on C (3−), Cu on S (−), Cu on S (3−), C on H (−), C on H (3−), C on Cu (−), C on Cu (3−), C on S (2−), S on N (3−), S on H (3−), S on Cu (3−), S on C (2−), S on C (4−), I on N (2−), I on H (2−), I on H (4−), I on C (−), I on C (3−) and I on S (−) gave no usable energy, so a cheaper form may have been missed. A hole or an electron in a wide orbital that is made of a band's own states is taken to move with that band's edge from r²SCAN to HSE06. The formation energies above include that change, which is 0.33 eV for H on Cu (−, spin 1/2).", "The remaining notes are on the crystal's structure and ground state.", "Its volume ends 6% smaller than in the measured structure from which it began. The calculation leaves out thermal and zero-point expansion."]}, "run_times": {"this_property": ["Our DFT code, r²SCAN single point, 2 runs (74 atoms): 11 s (12 k-points) and 27 s (60 k-points) on 16 vCPUs (AMD EPYC).", "Our DFT code, r²SCAN single point with band energies, 3 runs (74 atoms): from 22 s (24 k-points, bands at 4 k-points) to 52 s (12 k-points, bands at 69 k-points) on 16 vCPUs, summing to 1.7 min.", "Our DFT code, HSE06 single point with band energies (74 atoms, 8 k-points, bands at 2 k-points): 7.5 min on 32 vCPUs (Intel Xeon).", "Our DFT code, r²SCAN DFPT Γ-point phonons, permittivity and Born charges with their ground state (74 atoms, 18 k-points, further k-points of its own for the field's response): 10 min on 16 vCPUs (Intel Xeon).", "pydefect, finite-size charge corrections, 423 runs: 2 to 5 s each on 4 vCPUs, summing to 18 min.", "Its runs, timed or not, include those on the perfect crystal, and any on an element, but not those behind its hull of competing phases."]}}